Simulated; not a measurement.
{"formula": "OsAl2", "space_group": "I4/mmm", "property": "relaxed structure and ground state", "method": {"name": "rVV10", "program": "VASP 6.6.1", "in_general": "The crystal is relaxed with density functional theory in VASP, a plane-wave PAW code, using rVV10, a nonlocal van der Waals functional, with spin. DFT starts from a learned potential's guess (PET-MAD or PET-OMat) where that lies near the starting structure, and from the starting structure too where the guess goes far. A few collinear magnetic orders are tried wherever a moment survives, and the relaxation keeps the starting symmetry unless such an order lowers it. All this is at 0 K, for perfectly ordered crystals, without zero-point energy, spin–orbit coupling or a Hubbard U. VASP gives the energies, forces and stresses, and our own optimiser moves the atoms and the cell, with the stress corrected for the finite cutoff."}, "structure": {"cell": {"a": 3.199, "c": 8.367}, "sites": [["Os", "2a", 0, 0, 0], ["Al", "4e", 0, 0, 0.3374]], "relaxed_in": "rVV10", "starting_structure": "a calculated one from the Materials Project", "before_relaxation": {"space_group": "I4/mmm", "cell": {"a": 3.155, "c": 8.303}, "sites": [["Os", "2a", 0, 0, 0], ["Al", "4e", 0, 0, 0.3387]]}}, "values": {"volume_Å3_per_atom": 14.27, "density_g_per_cm3": 9.47, "formation_energy_eV_per_atom": -0.532, "band_gap_eV": 0.29, "least_direct_gap_eV": 1.22, "magnetic_order": "none"}, "notes_on_the_results": {"notes": ["Relaxed OsAl₂: space group I4/mmm, 3 atoms in the primitive cell, 14.27 Å³ per atom, 9.47 g/cm³", "Neighbours: Os has 10 Al (8 at 2.64 and 2 at 2.82 Å). Al has 5 Os (4 at 2.64 and 1 at 2.82 Å) and 5 Al (4 at 2.69 and 1 at 2.72 Å). The shortest Os–Os distance is 3.20 Å.", "Formation energy: −0.532 eV per atom, from hcp Os (space group P6_3/mmc) and fcc Al (space group Fm-3m).", "Magnetism: no moments survive from a start with parallel spins.", "Band gap (rVV10): 0.29 eV, indirect, from a point near k = (0.22, 0.22, 0) to a point near k = (0.31, 0.31, 1). The least direct gap is 1.22 eV, at a point near k = (0.5, 0.34, 0.5). Here k is in the reciprocal axes of the conventional cell."]}, "run_times": {"this_calculation": ["VASP, rVV10 single point, 2 runs (3 atoms): 16 s (512 k-points) and 17 s (128 k-points, spin-polarised, light settings) on 16 vCPUs.", "The learned potential PET-OMat, finite-difference Hessian to precondition DFT's relaxation (3 atoms): 10 s on 4 vCPUs (AMD EPYC).", "VASP, rVV10 relaxation (3 atoms, 200 k-points, 3 steps): 26 s on 16 vCPUs (AMD EPYC).", "VASP, rVV10 single point with band energies (3 atoms, 512 k-points, bands at 394 k-points): 37 s on 16 vCPUs (Intel Xeon).", "Together these used 26 vCPU-minutes."]}}